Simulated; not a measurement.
{"formula": "Ti6FeRu", "space_group": "I4/mmm", "property": "Bader charges", "method": {"name": "r²SCAN, with Bader's analysis of the density", "program": "our DFT code", "known_error": "In our tests on over 100 crystals, our DFT code's and VASP's mean charges of an element differed by 0.01 e in the median, and by about 0.3 e at most, in perchlorates, where our DFT code's match a calculation with all the electrons."}, "notes": ["Sites are numbered by element in the order of the structure's list, and are given only where an element's atoms differ by 0.05 e or more.", "A Bader charge is not an oxidation state: in a salt it's usually smaller, and in an alloy it also counts how the atoms share the space.", "Our own script averages the atoms' charges, and gives any maximum of the density on a bond between two like atoms of a non-metal or metalloid to those atoms.", "Electrons between the atoms, as in an electride, count as an atom's unless the density has a maximum there.", "The remaining notes are on the crystal's structure and ground state.", "r²SCAN puts the magnetic metals Cr, Fe and Co too low in energy beside many of their compounds, so one that has been made can seem unstable, most of all where that element is among its competing phases.", "r²SCAN can give a metal moments that are too large, or that the real one lacks, and can choose the wrong order."], "structure": {"cell": {"a": 4.279, "c": 13.492}, "sites": [["Ti", "4e", 0, 0, 0.2482], ["Ti", "8g", 0, 0.5, 0.1106], ["Fe", "2a", 0, 0, 0], ["Ru", "2b", 0, 0, 0.5]], "relaxed_in": "r²SCAN", "starting_structure": "a calculated one from the Alexandria database"}, "values": {"mean_charges_e": {"Ti": 0.55, "Fe": -1.29, "Ru": -2.0}, "charges_of_unlike_sites_e": {"Ti1": 0.04, "Ti2": 0.81}, "mean_basin_volumes_Å3": {"Ti": 14.0, "Fe": 17.5, "Ru": 22.3}}, "ground_state": {"method": "r²SCAN", "program": "our DFT code", "energy_above_hull_meV_per_atom": 63, "magnetic_order": "antiferromagnetic"}, "run_times": {"this_property": ["Our DFT code, r²SCAN single point with Bader charges (16 atoms, 400 k-points, spin-polarised): 69 s on 16 vCPUs (AMD EPYC)."]}}